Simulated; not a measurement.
{"formula": "Tl6SeI4", "space_group": "P4/mnc", "property": "an insulator's optical gap, which is its quasiparticle gap less the exciton's binding", "method": {"name": "G₀W₀ with the Wannier–Mott model, starting from the crystal as relaxed in r²SCAN+rVV10", "program": "dft", "as_run": ["Optical gap by G₀W₀, with the Wannier–Mott model in place of the Bethe–Salpeter equation, in the DFT code, from r²SCAN's states on its structure from r²SCAN+rVV10. Spin–orbit coupling, phonons and the ions' screening are left out."], "by_quantity": ["optical gap: G₀W₀ and the Wannier–Mott model, for the lowest exciton, which may be dark or indirect; with the binding by the Wannier–Mott model"], "in_general": "The lowest singlet exciton's binding energy is taken off G₀W₀'s gap from r²SCAN, which copper can make 1 eV too low. Spin–orbit coupling, phonons and the ions' screening are left out. The result missed 45 measured optical gaps above 3 eV by 0.4 eV on average, against HSE06's 0.8. It was 0.3 eV too high in d⁰ and f⁰ oxides under 5 eV, probably partly because our basis is incomplete, and averaged 0.3 too low above 5 eV. The DFT code calculates the quasiparticle levels and solves the equation. Our own scripts extrapolate both in k-points and basis, subtract the binding from the gap, and use the Wannier–Mott formula for an exciton that is too wide.", "caveats": ["No parameter was fitted to measurement, but r²SCAN is G₀W₀'s usual start here because it came nearest to measured gaps in tests, which may have included this crystal."]}, "notes": ["Optical gap by G₀W₀, with the Wannier–Mott model in place of the Bethe–Salpeter equation, in the DFT code, from r²SCAN's states on its structure from r²SCAN+rVV10. Spin–orbit coupling, phonons and the ions' screening are left out."], "structure": {"cell": {"a": 9.126, "c": 9.696}, "sites": [["Tl", "4e", 0, 0, 0.3064], ["Tl", "8h", 0.1106, 0.3181, 0], ["Se", "2a", 0, 0, 0], ["I", "8g", 0.1632, 0.6632, 0.25]], "relaxed_in": "r²SCAN+rVV10", "starting_structure": "a measured one from the Crystallography Open Database"}, "values": {"optical_gap_by_G₀W₀_and_the_Wannier–Mott_model_in_eV": "2.44 (with the binding by the Wannier–Mott model)", "energy_of_the_lowest_direct_exciton_by_G₀W₀_and_the_Wannier–Mott_model_in_eV": 2.44, "excess_of_the_least_direct_gap_over_the_band_gap_by_G₀W₀_before_the_exciton_in_eV": 0, "binding_energy_of_the_exciton_that_the_optical_gap_counts_in_eV": "0.04 (by the Wannier–Mott model)", "band_gap_by_G₀W₀_before_the_exciton_in_eV": 2.48, "is_found_to_have_a_dark_or_weak_lowest_exciton_with_no_bright_line_within_0.4_eV_(counted_as_no_if_its_brightness_isn't_calculated)": false}, "notes_on_the_results": {"notes": ["Band gap by G₀W₀: 2.48 eV, direct, at Γ.", "The bands' curvature at r²SCAN's least direct gap suggests an exciton with a radius of 28 Å, too wide for the equation's k-meshes, so the equation wasn't tried. The Wannier–Mott model stands in, with r²SCAN's masses and an electronic permittivity of 7.06 by perturbation theory. It gives a binding energy of 0.04 eV. The exciton's brightness isn't calculated.", "Optical gap: 2.44 eV, with a numerical error of about 0.07 eV.", "Spin–orbit coupling narrows r²SCAN's gap by 0.25 eV, which isn't included."], "on_the_method": {"caveats": ["The bands' curvature at r²SCAN's least direct gap suggests an exciton with a radius of 28 Å, too wide for the equation's k-meshes, so the equation wasn't tried. The Wannier–Mott model stands in, with r²SCAN's masses and an electronic permittivity of 7.06 by perturbation theory. It gives a binding energy of 0.04 eV."], "uncertainty_of_the_calculation": {"optical gap": "0.07 eV"}}}, "run_times": {"this_calculation": ["G₀W₀@r²SCAN quasiparticle energies with their ground state, 3 runs (22 atoms): from 46 s (4 k-points, 1,996 bands, 100 eV screening cutoff) to 83 s (1 k-point, 4,097 bands, 165 eV screening cutoff) on 16 vCPUs (AMD EPYC), summing to 3.3 min.", "G₀W₀@r²SCAN quasiparticle energies with their ground state, 2 runs (22 atoms, 1 k-point): 33 s (1,996 bands, 100 eV screening cutoff) and 63 s (2,183 bands, 105 eV screening cutoff) on 4 vCPUs (AMD EPYC).", "G₀W₀@r²SCAN quasiparticle energies with their ground state (22 atoms, 1 k-point, 7,898 bands, 260 eV screening cutoff): 1.9 min on 60 vCPUs (AMD EPYC).", "r²SCAN+rVV10 single point with band energies (22 atoms, 3×3×3 k-mesh, bands at 1 k-point): 21 s on 4 vCPUs (AMD EPYC).", "r²SCAN single point, 2 runs (22 atoms): 13 s (3×3×3 k-mesh) and 25 s (54 k-points) on 4 vCPUs (AMD EPYC).", "r²SCAN single point with band energies, 2 runs (22 atoms): 20 s (54 k-points, bands at 53 k-points) and 26 s (3×3×3 k-mesh, bands at 52 k-points) on 16 vCPUs (AMD EPYC).", "r²SCAN single point with band energies (22 atoms, 3×3×3 k-mesh, bands at 5 k-points): 17 s on 4 vCPUs (AMD EPYC).", "r²SCAN DFPT permittivity and Born charges with their ground state (22 atoms, 36 k-points, 8×8×8 k-mesh for the field's response in a reduced basis): 29 min on 16 vCPUs (Intel Xeon).", "r²SCAN+SOC single point with band energies (22 atoms, 3×3×3 k-mesh, with a search for the band edges over many further k-points): 34 s on 16 vCPUs (AMD EPYC).", "Together these used 11 vCPU-hours."]}}